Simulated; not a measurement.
{"material": "amorphous As₃₈Si₂₉Se₃₃", "nominal_atomic_percent": {"As": 38.0, "Se": 33.0, "Si": 29.0}, "how_its_cells_were_made": "A learned potential (a NEP) cooled 6 melts of about 100 atoms (starting temperature 1200 K) at 0.7 K/ps, under 0.3 GPa, and another, PET-MAD, annealed them. VASP, in r²SCAN+rVV10 without spin, then relaxed each glass's atoms and volume at 0 K. The melts were cooled under a load, which was chosen to bring six trial glasses near their measured densities. So fast a quench leaves more disorder than a real glass has, and the composition may really crystallise or unmix.", "cell": "Number 6 of 6. One cell's values scatter about the glass's.", "atoms_in_the_cell": {"As": 38, "Se": 33, "Si": 29}, "structure": {"method": "A learned potential's quench, last relaxed in r²SCAN+rVV10 by our DFT code.", "cubic_cell_side_angstrom": 13.949, "positions_angstrom": {"As": [[10.75, 3.34, 2.41], [6.36, 2.6, 5.7], [4.25, 6.1, 1.26], [4.97, 1.25, 4.12], [4.18, 9.39, 12.78], [3.52, 3.74, 0.92], [5.37, 6.89, 9.7], [9.03, 7.72, 4.6], [5.74, 0.39, 13.28], [8.14, 0.53, 12.44], [10.73, 13.78, 3.87], [10.42, 2.15, 4.64], [7.9, 4.2, 4.65], [0.03, 8.51, 2.99], [3.45, 3.55, 10.32], [6.14, 5.79, 5.53], [8.17, 10.53, 8.15], [6.23, 6.06, 11.85], [8.5, 2.06, 8.82], [4.03, 0.71, 7.9], [0.01, 10.7, 4.07], [7.46, 12.62, 9.28], [6.51, 10.08, 12.03], [3.02, 1.39, 5.68], [6.71, 3.85, 8.93], [9.42, 6.24, 10.77], [5.76, 3.63, 11.28], [9.28, 12.44, 13.02], [12.31, 1.84, 6.15], [10.91, 13.25, 7.88], [2.47, 10.64, 4.37], [2.82, 6.54, 3.3], [13.06, 13.86, 4.82], [6.66, 6.27, 1.64], [12.96, 10.17, 6.21], [10.4, 6.94, 2.66], [13.1, 12.62, 6.93], [7.89, 0.98, 6.66]], "Se": [[5.7, 12.29, 0.57], [2.57, 8.12, 6.8], [9.67, 8.66, 10.98], [0.55, 9.74, 9.49], [2.36, 11.71, 6.55], [0.49, 1.88, 13.0], [7.82, 3.48, 0.47], [8.48, 8.72, 0.76], [1.17, 4.61, 7.03], [4.23, 10.62, 9.14], [10.48, 10.85, 8.54], [10.12, 5.93, 13.08], [10.95, 10.83, 2.85], [1.39, 9.43, 1.18], [11.97, 7.11, 7.92], [13.65, 2.42, 9.3], [7.92, 0.34, 2.36], [12.87, 13.21, 11.31], [0.66, 3.22, 3.64], [10.94, 2.64, 11.47], [13.28, 12.83, 1.17], [4.64, 13.73, 11.2], [12.12, 9.09, 13.76], [13.85, 5.39, 0.97], [5.9, 12.16, 5.71], [11.08, 1.58, 0.79], [12.01, 5.93, 4.29], [5.75, 9.22, 4.01], [13.22, 6.71, 11.19], [2.76, 12.55, 2.91], [2.2, 12.4, 13.21], [2.32, 6.37, 12.12], [10.06, 3.67, 7.88]], "Si": [[4.96, 9.03, 10.58], [6.82, 7.22, 3.82], [12.81, 4.39, 2.78], [11.79, 8.84, 2.08], [8.09, 11.43, 5.92], [4.73, 3.32, 2.95], [7.98, 12.39, 0.94], [6.15, 13.56, 7.5], [8.8, 1.41, 0.55], [1.34, 11.74, 1.28], [3.24, 3.73, 6.38], [0.23, 13.56, 13.15], [8.8, 10.57, 2.12], [4.56, 3.03, 8.27], [11.67, 3.58, 9.52], [4.14, 4.93, 4.55], [6.88, 4.06, 2.45], [13.84, 7.56, 9.18], [11.61, 5.88, 9.83], [10.13, 8.22, 13.16], [1.12, 9.89, 7.27], [7.99, 9.84, 4.15], [5.66, 11.78, 10.55], [3.23, 5.89, 10.02], [1.77, 6.49, 8.24], [1.7, 4.67, 2.21], [9.63, 13.25, 5.9], [12.96, 1.54, 11.29], [4.33, 7.04, 12.95]]}}, "density": {"method": "The volume that VASP's r²SCAN+rVV10 gave after the learned potential's quench.", "known_error": "It was about 4% under the measured density in 32 chalcogenide glasses and films.", "g_per_cm3": 3.83}, "thermal_conductivity": {"method": "Calculated by the harmonic theory of Allen and Feldman, in r²SCAN+rVV10 without spin, by our plane-wave PAW DFT code. That relaxed the cell's atoms again at its volume, to 0.003 eV/Å, and found its force constants by perturbation theory, at 300 eV and Γ. They were interpolated to 4×4×4 wavevectors. The long-ranged forces of the Born charges are left out in this cell, where the filled and empty levels at that k-point, which may be a defect's, lie within 0.5 eV, and the levels there are smeared by 0.05 eV. A mode's diffusivity sums its couplings to the others by the heat flux, and we gave that sum's delta function a Gaussian's standard deviation of 0.56 meV, which is four spacings of the lower half of the modes. The modes have Bose–Einstein statistics, and the structure is frozen at every temperature. Anharmonicity, the long free paths of sound waves, any electrons' heat and a film's interfaces are left out.", "known_error": "It usually reads low, and it failed its check on changes. For about 35 chalcogenide glasses and films at room temperature, it gave a median of about 0.75 of the measured value, and 0.6 to 1.15 for eight in ten. Most bulk selenides read about 0.7, as did Ge₂Sb₂Te₅, the best-measured film, while one laboratory's films and two Te-rich glasses mostly read high. It followed the changes among bulk Ge–Ga–Se glasses, but among like tellurides it did worse than assuming none. Other temperatures are unchecked, and many such glasses soften or crystallise below 600 K.", "at_300_k_w_per_m_k": 0.171, "along_x_y_and_z_at_300_k_w_per_m_k": [0.152, 0.194, 0.167], "by_temperature_w_per_m_k": {"100 K": 0.148, "150 K": 0.16, "200 K": 0.166, "250 K": 0.169, "300 K": 0.171, "400 K": 0.173, "500 K": 0.174, "600 K": 0.174}}, "run_times": ["r²SCAN+rVV10 relaxation, perturbation theory and Allen–Feldman sums in our DFT code (100 atoms): 830 s on 16 vCPUs (AMD EPYC)."]}